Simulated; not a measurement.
{"formula": "BaCa2GeBr8", "space_group": "P2/m", "property": "effective masses", "method": {"name": "r²SCAN+rVV10 without spin–orbit coupling or phonons, as the bare bands' conductivity masses, averaged over each edge's carriers at 300 K", "program": "The DFT code and BoltzTraP2 26.3.1", "known_error": "In our tests against HSE06 with spin–orbit coupling, r²SCAN's mean masses were 8% off for the electrons of 12 semiconductors and 13% off for the holes of nine, which were mostly too light."}, "notes": ["A carrier's mass is the harmonic mean over directions.", "The distance to the next band is the least at one k-point, among the states within 0.1 eV of the edge.", "Values are capped at 50 mₑ. A heavier mass is only rough, and the interpolation's noise can make it far too light.", "Coordinates of k are in the reciprocal axes of the conventional cell.", "The remaining notes are on the crystal's structure and ground state.", "The gap of a halide in r²SCAN+rVV10 is typically 25 to 35% too narrow, by our tests."], "values": {"electron_mass_mₑ": 0.89, "electron_masses_by_direction_mₑ": {"along [10−1]": 0.32, "at 2° from [101]": 4.0, "along b": "over 50"}, "electron_density_of_states_mass_mₑ": 2.3, "effective_density_of_conduction_states_at_300_K_per_cm3": 8.7e+19, "conduction_bottom_at": "zone-boundary point k = (0.5, 0.5, 0)", "distance_to_the_next_conduction_band_eV": 0.24, "hole_mass_mₑ": 1.4, "hole_masses_by_direction_mₑ": {"at 21° from [10−1]": 0.69, "at 22° from the normal to the bc plane": 2.5, "along b": 3.4}, "hole_density_of_states_mass_mₑ": 1.6, "effective_density_of_valence_states_at_300_K_per_cm3": 5e+19, "valence_top_at": "zone-boundary point k = (0.5, 0.5, 0)", "distance_to_the_next_valence_band_eV": 0.56}, "structure": {"cell": {"a": 6.633, "b": 8.833, "c": 6.915, "beta": 90.48}, "sites": [["Ba", "1a", 0, 0, 0], ["Ca", "2l", 0.5, 0.261, 0.5], ["Ge", "1b", 0, 0.5, 0], ["Br", "2m", 0.2649, 0, 0.6229], ["Br", "2n", 0.248, 0.5, 0.6604], ["Br", "4o", 0.2549, 0.2787, 0.1541]], "relaxed_in": "r²SCAN+rVV10", "starting_structure": "a calculated one from the Alexandria database"}, "ground_state": {"method": "r²SCAN+rVV10", "program": "dft", "energy_above_hull_meV_per_atom": 66, "magnetic_order": "none"}, "notes_on_the_results": {"notes": ["Electrons, whose edge lies at the zone-boundary point k = (0.5, 0.5, 0): 0.32 mₑ along [10−1], 4.02 at 2° from [101] and 64 along b, with a harmonic mean of 0.89. Their density-of-states mass, with all bands and valleys, is 2.30 mₑ. At the edge's own wavevector, the next band lies 0.67 eV higher. Among the states within 0.1 eV of the edge, that vertical distance falls to about 0.24 eV."]}, "run_times": {"this_property": ["r²SCAN+rVV10 single point with band energies, 5 runs (12 atoms, 24 k-points): from 10 s (bands at 48 k-points) to 40 s (bands at 320 k-points) on 16 vCPUs (Intel Xeon), summing to 1.9 min.", "BoltzTraP2, band interpolation and Boltzmann transport (12 atoms, 3 bands, 535 irreducible k-points): 4 s on 4 vCPUs (AMD EPYC).", "Together these used 30 vCPU-minutes."]}}